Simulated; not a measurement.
{"formula": "SrMoF7", "space_group": "P2_1", "property": "magnetic ground state among collinear orders", "method": {"name": "r²SCAN+U (U = 2.7 eV on Mo)", "program": "dft", "known_error": "On oxides and halides with a U in our tests, it told rightly whether a magnet has a net moment or is an antiferromagnet in 158 of 184, missed measured ordered moments by 0.3 μB on average, and gave an order to 10 of 11 that really have none. Its competing phases and elements may have used one too. Put on one zero, their energies agreed within 0.13 meV per atom in nine of ten, but about one magnetic run in fifty ended in another state."}, "notes": ["The moments are spins alone, and a site's is that within a sphere whose radius is about 0.4 of its atom's shortest bond. That holds only a third to three quarters of a 4d or 5d ion's spin.", "The gap in r²SCAN+U may be too narrow, but a U on Mo or W can also open a gap in a crystal that is really a metal.", "A U can give moments to a compound with one d electron that really has none, as it does the metal SrVO₃, and VO₂, whose ions really pair.", "With a U, an order of the d orbitals can distort a crystal far more than it really does."], "caution": "Some of these results are doubtful; see the notes after them.", "values": {"magnetic_order": "ferromagnetic", "kind_of_order_is_decided_in_this_method": false, "net_moment_μB_per_formula_unit": 1.0, "magnetisation_T": 0.1, "site_moments_μB": {"Mo": 0.55}, "list_of_orders": [{"order": "parallel spins", "energy_meV_per_magnetic_atom": 0}, {"order": "spins opposed in none of the Mo–Mo pairs at 4.63 Å, all at 4.89 Å, none at 5.20 Å and 2/3 at 6.65 Å", "energy_meV_per_magnetic_atom": 0.1}, {"order": "spins opposed in all of the Mo–Mo pairs at 4.63 Å, none at 4.89 Å, none at 5.20 Å and 2/3 at 6.65 Å", "energy_meV_per_magnetic_atom": 0.1}, {"order": "spins opposed in all of the Mo–Mo pairs at 4.63 Å, all at 4.89 Å, none at 5.20 Å and 2/3 at 6.65 Å", "energy_meV_per_magnetic_atom": 0.2}]}, "structure": {"cell": {"a": 4.887, "b": 7.178, "c": 6.654, "beta": 95}, "sites": [["Sr", "2a", 0.0334, 0, 0.3129], ["Mo", "2a", 0.4624, 0.9955, 0.7795], ["F", "2a", 0.1708, 0.9812, 0.9515], ["F", "2a", 0.1949, 0.8224, 0.6368], ["F", "2a", 0.2004, 0.1807, 0.6486], ["F", "2a", 0.302, 0.2836, 0.198], ["F", "2a", 0.309, 0.7107, 0.2279], ["F", "2a", 0.364, 0.5101, 0.9441], ["F", "2a", 0.4324, 0.4987, 0.4982]], "relaxed_in": "r²SCAN+U (U = 2.7 eV on Mo)", "starting_structure": "a guess, made by putting other elements into another crystal's structure, and relaxing or resizing it with learned potentials"}, "ground_state": {"method": "r²SCAN+U", "program": "dft", "energy_above_hull_meV_per_atom": 0}, "notes_on_the_results": {"notes": ["By their coarse meshes of k-points, the list's energies can be several meV off.", "The lowest orders that were compared lie within 1 meV per magnetic atom of each other, so in this method the crystal would order only below about 10 K, if at all, unless other pairs of spins couple more strongly.", "The crystal's relaxation began in space group P2_1/m with 18 atoms in the primitive cell, and didn't keep that symmetry.", "The magnetic order is undecided, since the lowest states are too close to rank with confidence. One of them has opposed spins and no net moment, and the values are for another.", "This is the lowest state found from 13 collinear starts. The list's distances and energies, per Mo, are from rougher runs with fewer k-points, on the structure relaxed from parallel spins. With the full k-points, and relaxed only where that promised a gain, the best other state lies 0.1 meV per Mo higher. In the rougher runs, an opposed order at +0.4 meV per Mo has a gap in r²SCAN+U that is 0.07 eV wider than parallel spins'. The list leaves out further states, from +0.2 up.", "The electrons with a U may settle in several states, and this is the lowest that a search found in this cell. The orbitals with a U have less symmetry than the starting structure, and the atoms were free to follow."]}}